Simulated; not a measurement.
{"formula": "Sr3AuIn3", "space_group": "C2/m", "property": "plasma frequency and Fermi velocity", "method": {"name": "r²SCAN", "program": "The DFT code and BoltzTraP2 26.3.1", "known_error": "In our tests on 28 metals, its plasma frequencies missed the measured ones by 13% in the median and were mostly too high, most of all in the magnets Fe and FeSn, at 1.7 and 2.6 times the measured."}, "notes": ["BoltzTraP2 interpolated the bands from 985 irreducible k-points. The sums over the Fermi surface are at 300 K, without spin–orbit coupling. The plasma frequency is Drude's, unscreened. All electrons are taken to have one mean free path λ, which isn't calculated. Correlations that make electrons heavier are left out."], "values": {"plasma_frequency_eV": 2.77, "rms_fermi_velocity_1e5_m_per_s": 3.74, "resistivity_times_mean_free_path_1e-16_ohm_m2": 27.9, "lowest_plasma_frequency_eV": 1.49, "highest_plasma_frequency_eV": 4.15, "resistivity_times_mean_free_path_along_best_axis_1e-16_ohm_m2": 13.1, "resistivity_times_mean_free_path_along_worst_axis_1e-16_ohm_m2": 82.7}, "structure": {"cell": {"a": 12.518, "b": 4.322, "c": 17.126, "beta": 105.59}, "sites": [["Sr", "4i", 0.0071, 0, 0.3853], ["Sr", "4i", 0.1195, 0, 0.9234], ["Sr", "4i", 0.2327, 0, 0.2369], ["Au", "4i", 0.3015, 0, 0.6283], ["In", "4i", 0.3206, 0, 0.4613], ["In", "4i", 0.3991, 0, 0.9225], ["In", "4i", 0.4872, 0, 0.7712]], "relaxed_in": "r²SCAN", "starting_structure": "a calculated one from the Alexandria database"}, "ground_state": {"method": "r²SCAN", "program": "dft", "energy_above_hull_meV_per_atom": 54, "magnetic_order": "none"}, "notes_on_the_results": {"notes": ["The plasma frequency is 4.15 eV along b, 1.87 at 5° from [101] and 1.49 at 21° from a, with a root mean square of 2.77. On their own k-mesh, these sums have 0.67 states per eV and atom at the Fermi level.", "The resistivity times λ is 13.1 × 10⁻¹⁶ Ω m² along b, 52.2 at 18° from the normal to the ab plane and 82.7 at 18° from a, with a harmonic mean of 27.9."]}, "run_times": {"this_property": ["r²SCAN single point with band energies, 7 runs (14 atoms, 120 k-points): from 18 s (bands at 64 k-points) to 81 s (bands at 985 k-points) on 16 vCPUs, summing to 5.2 min.", "BoltzTraP2, band interpolation and Boltzmann transport, 4 runs (14 atoms, 9 bands): from 3 s (64 irreducible k-points) to 6 s (985 irreducible k-points) on 4 vCPUs (Intel Xeon), summing to 16 s.", "Together these used 85 vCPU-minutes."]}}